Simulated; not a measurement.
{"step": "Sc(N(CH3)2)3* → Sc(CH3NCH2)(N(CH3)2)2* + H*", "covered_by": "C2H5*, 11 in the cell, or 5.4 a nm²", "face": "Al₃Sc(111)", "about": "Part of a network of reactions for the thermal atomic layer deposition of Al3Sc on itself. The slab was cut from the crystal at rev-vdW-DF2's lattice (a = 4.094 Å), and is 7.3 Å thick, with its lowest 50% of atoms held and Al and Sc outermost. In rev-vdW-DF2 it had the lowest surface energy of 9 endings of 5 low-index faces that aren't polar, each in its smallest cell, at chemical potentials midway between those of the film's equilibria with its two neighbouring solids. In rev-vdW-DF2's tests of this slab with Cl, CO and an adatom, a finer k-mesh than the energies' moved an energy of adsorption by up to 0.03 eV (2.3%), a wider cell (where the site was the same) by 0.04 eV (2.8%), and more held layers by 0.11 eV (7.6%), where the percentages are of those energies' mean size.", "method": "Plane-wave PAW DFT in our DFT code. rev-vdW-DF2 made the structures and vibrations, from starts that learned potentials proposed, and r²SCAN+rVV10, optB88-vdW and RPBE are single points on those structures. optB88-vdW is close kin to rev-vdW-DF2, so their agreement shows little. RPBE has no dispersion, so it binds large fragments too weakly, to the slab and to each other. A star marks what is adsorbed. Energies are electronic, with no zero-point energy unless they say so. PET-MAD ran with D3 dispersion. The slab is Al84Sc28, with its lowest 56 atoms held, in a cell of 2.03 nm² by 30 Å, with a dipole correction. Its k-mesh is 2×2 shifted for structures and 2×2 shifted for energies, which are extrapolated from a Gaussian smearing of 0.2 eV. Each energy had a search for lower electronic states. rev-vdW-DF2's also tested for a magnet, and the other methods have spin only where it found one. In a bond or a structure the slab's atoms are marked (s) and the layer's (l), and z is from the slab's highest atom under the layer alone. Atoms count as bonded within 1.22 times the sum of their covalent radii plus 0.1 Å, and hollows of different stacking aren't told apart. Wavenumbers are with the slab held still, so by the reduced mass the stretch of a bond to one of its atoms is too low, by up to about half where that atom is much the lighter. The layer is held still too, so the stretch of a heavy atom's bond to one of its light atoms can be several times too low. The layer's copies are spectators, and whatever the equation names is added to them. Every structure has that same count, which stay whole on the slab but are arranged anew, and its energy is taken against the layer alone, as its own search arranged it, which needn't be the lowest way. What is added can squeeze the spectators into the rest of a small cell, which can cost more than on a wide face at this coverage. Only a metal atom that is added, bare or in a complex, may bond to spectators, and not if one of its ligands is their like. Any other bond to one counts as another species, and so as another step. Whether such a layer would form, or last at a process's temperature, isn't tested here. Each reactant and product is at its lowest found, in a cell of its own with the whole layer. But Sc(N(CH3)2)3* was sought by landing the free molecule, so a lower form may lie behind a barrier. A path may pass through such a form, and the values still count from the given one.", "the_layer_alone_in_rev-vdW-DF2": {"copies_by_their_bonds": {"C to 1 Al and 1 Sc; H to 1 Sc": 3, "C to 1 Al and 1 Sc; C to 1 Sc; H to 1 Sc": 3, "C to 1 Al and 1 Sc": 3, "C to 1 Al": 2}}, "search": "The learned potential PET-MAD began 18 scans and 40 guesses with the bonds half made, tried tops in 64 further arrangements of the spectators, and refined the lowest. DFT tried 2 of its lowest paths, and a lower one may exist. Moves between sites, of the spectators too, are taken to be faster than the step.", "known_errors": ["Against 15 barriers of small molecules on Ru, Rh, Ir and NiAl, derived from measurements (three are those of functionals that match molecular beams, one of them RPBE), the mean absolute error was 0.41 eV (46% of the mean size) in rev-vdW-DF2, 0.50 (55%) in r²SCAN+rVV10, 0.35 (39%) in optB88-vdW and 0.16 (18%) in RPBE. On average rev-vdW-DF2 put the 7 from the gas 0.56 eV (77%) too low, the 5 splittings on the surface 0.29 eV (31%) too low and the 3 recombinations 0.28 eV (22%) too high. In rev-vdW-DF2, 29 differences between them of over 0.2 eV (0.87 on average) were 58% off, and 86% had the right sign. So rev-vdW-DF2 missed our pass mark (0.2 eV and 25%, with differences under 50% off and 85% right in sign). RPBE met it. Trends between faces are barely tested. No measured case had a halogen, a precursor or a large ligand, or was on Mo or a silicide.", "In all 26 whole reactions that were checked against tabulated enthalpies (of metal halides, carbonyls and RuO₄), all four methods put the way from the gaseous precursor to the film too far uphill, by a mean 1.6 to 1.9 eV a molecule (47% to 57% of the mean size). Their spread doesn't show this error, and how it's shared among the steps is unknown.", "That check is of clean faces. Among spectators only two values were checked, water's binding among O on Ru and CO's barrier to burning among O on Rh (with 0.44 of a layer, against the measured 0.5), and the mean absolute error was 0.18 eV (20% of the mean size) in rev-vdW-DF2, 0.33 (37%) in r²SCAN+rVV10, 0.18 (21%) in optB88-vdW and 0.27 (30%) in RPBE. These are too few for a pass.", "A lower arrangement may exist. A fragment that is no step's reactant has seldom had such a start.", "Of 161 random states and tops on covered faces, a search twice as long from another seed found one lower by over 0.1 eV for 29 (18%), by 1.12 eV at most, and only a higher one for 25. It found one for 1 of the 2 that had none.", "In 14 random cases with no spin in the narrower cells, VASP's r²SCAN+rVV10 gave the saddles' heights over their two ends within 0.008 eV of this program's on average (1.0% of their mean size), and 0.04 eV at worst."], "outcome": "The top is a saddle that was converged on DFT's forces, with a negative curvature along its mode. DFT relaxations from its two sides gave the structures before and after it. Those could stop at 0.05 eV/Å, so either may be a shelf and no true minimum.", "top_above_the_reactants_eV": {"covered": {"rev-vdW-DF2": 1.28, "r²SCAN+rVV10": 1.28, "optB88-vdW": 1.24, "RPBE": 1.91, "range": "0.67 eV, 47% of their mean size (0.04 eV without RPBE)"}, "clean": {"rev-vdW-DF2": 0.75, "r²SCAN+rVV10": 0.79, "optB88-vdW": 0.81, "RPBE": 0.91}}, "top_above_the_free_molecule_eV": {"covered": {"rev-vdW-DF2": 0.33, "r²SCAN+rVV10": 0.25, "optB88-vdW": 0.04, "RPBE": 2.25, "range": "2.21 eV, 308% of their mean size (0.29 eV without RPBE)", "signs": "agree"}, "clean": {"rev-vdW-DF2": -2.01, "r²SCAN+rVV10": -2.15, "optB88-vdW": -2.12, "RPBE": 0.16}}, "rise_of_the_top_from_the_clean_face_eV": {"rev-vdW-DF2": 2.34, "r²SCAN+rVV10": 2.4, "optB88-vdW": 2.16, "RPBE": 2.09, "range": "0.31 eV, 14% of their mean size (0.24 eV without RPBE)", "signs": "agree"}, "rates": {"about": "By transition-state theory, at kT/h over the highest in free energy of the top and the two sides, with no tunnelling, diffusion or count of equivalent paths. Where two fragments meet, a constant is per site, and is to be multiplied by both coverages. The adsorbate's atoms vibrate harmonically on a rigid slab, with imaginary modes and those under 50 cm⁻¹ raised to that, which understates the entropy of what is loosely bound. They leave out the layer's own vibrations and the entropy of its arrangements. The products apart have no energy here, so no rise to them is counted.", "°C": [200, 300, 400], "forward": {"rev-vdW-DF2_zero_point_change_to_the_top_eV": -0.16, "rev-vdW-DF2_prefactor_over_the_top_at_300_°C_per_s": "1.3e+12", "log10_rate_constant_per_s": {"rev-vdW-DF2": [0.2, 2.3, 3.8], "r²SCAN+rVV10": [0.1, 2.3, 3.8], "optB88-vdW": [0.6, 2.6, 4.1], "RPBE": [-6.5, -3.2, -0.9], "range": [7.1, 5.8, 5.0], "range_without_RPBE": [0.5, 0.3, 0.3]}}, "from_the_gas": {"about": "Of an ideal gas that is trapped at every collision, and then either leaves or takes this step, on 15 sites a nm². It assumes a free way to where the path begins, which may be a ready hole in the layer, so the real chance may be orders of magnitude lower.", "collisions_per_site_and_s_at_10_Pa": [6100.0, 5500.0, 5100.0], "log10_chance_per_collision_if_the_way_in_is_free": {"rev-vdW-DF2": [-7.9, -7.4, -7.0], "r²SCAN+rVV10": [-7.1, -6.7, -6.4], "optB88-vdW": [-4.8, -4.8, -4.8], "RPBE": [-28.4, -24.3, -21.4], "range": [23.6, 19.5, 16.6], "range_without_RPBE": [3.1, 2.6, 2.2]}}}, "in_rev-vdW-DF2": {"apart": {"Sc(N(CH3)2)3*": "it lies clear of the slab; Sc to a spectator's C; Sc to a spectator's H"}, "along_the_path": {"before": {"eV_against_the_top_on_the_structures_mesh": -0.78, "parting_C7–H9_Å": 1.12, "bonded": "it lies clear of the slab; Sc to a spectator's C (×2); Sc to a spectator's H (×2)"}, "top": {"eV_against_the_top_on_the_structures_mesh": 0.0, "parting_C7–H9_Å": 1.77, "bonded": "H to 1 Al and 1 Sc; Sc to a spectator's C (×2); Sc to a spectator's H (×2)"}, "after": {"eV_against_the_top_on_the_structures_mesh": -0.25, "parting_C7–H9_Å": 2.76, "bonded": "H to 2 Al and 1 Sc; Sc to a spectator's C (×2); Sc to a spectator's H (×2)"}}, "at_the_top": {"bonds_to_the_slab_Å": {"H9–Al(s)": [1.91], "H9–Sc(s)": [2.2]}, "own_bonds_Å": {"Sc1–N6": 2.18, "C2–N6": 1.46, "N6–C7": 1.32, "Sc1–N15": 2.01, "C11–N15": 1.45, "N15–C16": 1.45, "Sc1–N24": 2.0, "C20–N24": 1.44, "N24–C25": 1.45}, "bader_charge_e": -0.15, "bader_charges_e": {"Sc1": 1.83, "C2": 0.32, "N6": -1.2, "C7": 0.51, "C11": 0.35, "N15": -1.16, "C16": 0.35, "C20": 0.37, "N24": -1.17, "C25": 0.33}, "work_function_eV": {"the_layer_alone": 3.36, "with_it": 3.31}, "wavenumbers_cm-1": "610i 36 42 52 58 67 78 85 97 114 122 126 142 157 175 180 194 200 226 259 265 274 288 297 309 329 335 498 522 545 611 646 929 939 951 989 1044 1051 1062 1063 1065 1079 1098 1110 1110 1140 1155 1224 1226 1233 1346 1386 1392 1394 1404 1410 1413 1417 1421 1428 1435 1438 1444 1447 1459 1466 1489 2822 2828 2829 2836 2846 2856 2857 2866 2880 2906 2930 2940 2979 2984 2991 3022 3088", "to_the_nearest_spectators_Å": ["Sc1–C(l) 2.45", "Sc1–C(l) 2.61", "Sc1–H(l) 2.20", "Sc1–H(l) 2.22", "H10–H(l) 1.74", "H22–H(l) 2.52"], "structure_Å": "Sc1 0.00 0.00 4.26; C2 2.83 1.52 3.73; H3 3.14 0.65 4.32; H4 3.44 1.54 2.80; H5 3.07 2.44 4.30; N6 1.41 1.44 3.42; C7 0.93 2.43 2.69; H8 -0.16 2.51 2.55; H9 1.20 2.32 0.95; H10 1.48 3.38 2.64; C11 -2.30 2.00 4.56; H12 -2.14 2.98 5.04; H13 -2.05 2.11 3.49; H14 -3.39 1.79 4.61; N15 -1.52 0.94 5.18; C16 -1.91 0.75 6.56; H17 -1.78 1.67 7.17; H18 -1.32 -0.05 7.03; H19 -2.98 0.47 6.65; C20 1.60 -2.51 5.49; H21 2.71 -2.55 5.49; H22 1.25 -3.07 4.61; H23 1.27 -3.06 6.40; N24 1.11 -1.15 5.46; C25 1.57 -0.38 6.60; H26 1.21 -0.79 7.57; H27 2.67 -0.31 6.65; H28 1.19 0.67 6.54; Sc(s) -0.29 1.84 -0.60; Al(s) 2.40 2.72 -0.48; C(l) -0.78 -0.78 2.07; C(l) -1.06 -2.00 2.95; H(l) -1.21 -1.83 4.05; H(l) 0.26 -0.42 2.09; H(l) 1.29 4.86 1.76; H(l) 2.34 -4.22 2.65"}}, "notes": ["Sc(N(CH3)2)3* is bound differently on the clean face (Sc to 3 Al and 3 Sc; N to 1 Sc (×3)), so the two faces' values are of unlike states.", "The two faces' tops are bound in unlike ways, so their difference includes a change of path.", "In RPBE the reactant lies above the free molecule at this structure, so barriers and rates from that state mean little there."], "run_times": ["a search for a fragment's layers with the learned potential PET-MAD (287 atoms): 15,660 s on 16 vCPUs (Intel Xeon).", "anneals by molecular dynamics, and relaxations with a learned potential, and not DFT (189 atoms): 122 s on one shared H100.", "relaxations with a learned potential, and not DFT (189 atoms): 2 s on one shared H100.", "rev-vdW-DF2 relaxation of a slab in our DFT code, 4 runs (189 atoms): 220 to 397 s each on 16 vCPUs (AMD EPYC, Intel Xeon).", "rev-vdW-DF2 single point on a slab in our DFT code, with a search for lower electronic states, 4 runs (189 to 217 atoms): 85 to 434 s each on 16 vCPUs (AMD EPYC, Intel Xeon).", "a search for a fragment's poses with the learned potential PET-MAD (140 atoms): 2,097 s on 16 vCPUs (AMD EPYC).", "a search for a step's saddles with the learned potential PET-MAD, 2 runs (140 to 217 atoms): 2,801 to 3,005 s each on 16 vCPUs (AMD EPYC).", "a search for a fragment's poses among spectators with the learned potential PET-MAD (217 atoms): 4,356 s on 16 vCPUs (Intel Xeon).", "rev-vdW-DF2 search for a saddle and its ends in our DFT code, with the learned potential PET-MAD choosing the steps (217 atoms): 1,572 s on 16 vCPUs (AMD EPYC).", "r²SCAN+rVV10 single point on a slab in our DFT code, with a search for lower electronic states, 2 runs (189 to 217 atoms): 187 to 310 s each on 16 vCPUs (AMD EPYC, Intel Xeon).", "optB88-vdW single point on a slab in our DFT code, with a search for lower electronic states, 2 runs (189 to 217 atoms): 181 to 189 s each on 16 vCPUs (Intel Xeon).", "RPBE single point on a slab in our DFT code, with a search for lower electronic states, 2 runs (189 to 217 atoms): 37 to 47 s each on 16 vCPUs (AMD EPYC).", "rev-vdW-DF2 force constants of an adsorbate by finite differences in our DFT code, 5 runs (217 atoms): 1,429 to 3,274 s each on 16 vCPUs (AMD EPYC, Intel Xeon)."]}